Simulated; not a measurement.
{"property": "segregation of a dopant, solute or vacancy to a planar fault", "host": "Rh", "host_structure": "fcc", "fault": "coherent twin boundary on (1 1 1)", "guest": "Au on a site of Rh", "series": ["Guests on sites of Rh at the coherent twin boundary on (1 1 1) in fcc Rh"], "definition": "A segregation energy is that of the cell with the guest at a site, less that with it at the reference, 8.8 Å from the fault's middle. A negative one means that the fault binds the guest.", "method": "r²SCAN, with plane waves and PAW, in a fixed periodic cell of 192 sites, in which the faults lie 18 Å apart and the guest 9.3 Å from its images. The learned potential PET-MAD, which knows no charge, relaxed 15 starts, with the guest or its neighbours pushed off each site. r²SCAN relaxed every atom, from each ideal site, keeping each start's symmetry. The plane waves faded out smoothly about a cutoff of 450 eV, with Gaussian smearing of 0.2 eV, and energies are taken to zero width. It was relaxed on 4×4×1 k-points, and its energy is on 7×7×2. The DFT code's search for lower electronic states ran on each final structure, on the coarser mesh, and included magnetic ones. PBEsol and RPBE repeated the main sites as single points on r²SCAN's structures, at 360 and 360 eV. The structures were scaled by 0.995 for PBEsol and 1.014 for RPBE, which brings the pure host to that functional's own volume. There is no spin–orbit coupling, and no vibration or temperature. Neighbours are listed out to 3.28 Å, or to 1.22 times the nearest one's distance if that is more.", "known_errors": "No segregation energy has been checked directly. The changes that they imply in an intrinsic fault's energy missed their check against four measured alloys of Cu and Ag, with 5 to 10% of solute: all fell, as measured, but the median error was 75% (8 mJ/m²), and the three of Cu fell too far. Wider or longer cells, or denser k-meshes, moved the energies of ten substitutional solutes in nonmagnetic elemental metals by 0.005 eV (5%) on average, and at most by 0.02. Larger cells weren't tried in compounds. A search with three times the starts and no symmetry changed one of 13 cases drawn at random, none of them an interstitial, by over 0.01 eV. That was Ni in TiN, by 0.06, which can leave its site in several directions. A metal's expansion is an estimate, corrected by the finer mesh's stress and a guessed stiffness, and can differ by 0.05 Å from its relaxed structure's.", "segregation_energy_on_the_site_nearest_the_fault's_middle_eV": {"r2SCAN": -0.022, "PBEsol": -0.015, "RPBE": -0.018}, "agreement": "The methods agree on the sign. They span 0.007, or 38% of their mean size.", "sites": [{"height_ang": 0.0, "segregation_energy_eV": {"r2SCAN": -0.022, "PBEsol": -0.015, "RPBE": -0.018}, "r2SCAN": {"without_the_guest": {"stacking": "hexagonal", "neighbours_ang": "6 Rh at 2.688, 6 Rh at 2.693", "bader_charge_e": -0.01}, "neighbours_ang": "6 Rh at 2.727, 6 Rh at 2.741", "move_off_the_site_ang": 0.0, "bader_charge_e": -0.28, "segregation_on_the_coarser_mesh_eV": -0.019}}, {"height_ang": -2.2, "segregation_energy_eV": {"r2SCAN": 0.014, "PBEsol": 0.015, "RPBE": 0.012}, "r2SCAN": {"without_the_guest": {"stacking": "cubic", "neighbours_ang": "3 Rh at 2.682, 6 Rh at 2.688, 3 Rh at 2.693", "bader_charge_e": 0.01}, "neighbours_ang": "9 Rh at 2.727, 3 Rh at 2.742", "move_off_the_site_ang": 0.01, "bader_charge_e": -0.26, "segregation_on_the_coarser_mesh_eV": 0.014}}, {"height_ang": -4.39, "segregation_energy_eV": {"r2SCAN": 0.043}, "r2SCAN": {"without_the_guest": {"stacking": "cubic", "neighbours_ang": "3 Rh at 2.682, 9 Rh at 2.688", "bader_charge_e": 0.0}, "neighbours_ang": "6 Rh at 2.727, 6 Rh at 2.734", "move_off_the_site_ang": 0.0, "bader_charge_e": -0.27, "segregation_on_the_coarser_mesh_eV": 0.042}}, {"height_ang": -6.58, "segregation_energy_eV": {"r2SCAN": 0.004}, "r2SCAN": {"without_the_guest": {"stacking": "cubic", "neighbours_ang": "12 Rh at 2.688", "bader_charge_e": 0.0}, "neighbours_ang": "6 Rh at 2.728, 6 Rh at 2.738", "move_off_the_site_ang": 0.0, "bader_charge_e": -0.27, "segregation_on_the_coarser_mesh_eV": 0.003}}, {"height_ang": -8.78, "role": "the reference", "stands_at_eV": 0.0, "r2SCAN": {"without_the_guest": {"stacking": "cubic", "neighbours_ang": "12 Rh at 2.688", "bader_charge_e": 0.0}, "neighbours_ang": "6 Rh at 2.727, 6 Rh at 2.737", "move_off_the_site_ang": 0.0, "bader_charge_e": -0.27}}], "change_in_the_fault's_energy_for_each_percent_of_those_sites_mJ_per_m2": {"about": "It's an estimate for dilute guests spread at random, with no segregation. One part sums the energies on the 5 atomic planes of Rh nearest the fault, and is uncertain by about 0.6, from the reference alone. The other is from the fault's own stress, as each per cent changes the lattice by +0.088%, taken as alike along all axes.", "r2SCAN": 1.7, "its_parts": {"from_the_sites": 2.3, "from_the_lattice": -0.6}}, "relaxation_volume_at_the_reference_from_the_cell's_pressure_r2SCAN_ang3": 3.6, "clean_fault_r2SCAN": {"energy_mJ_per_m2": 118, "expansion_along_the_normal_ang": 0.0, "volume_for_each_site_ang3": 13.73}, "perfect_crystal_r2SCAN": {"space_group": "Fm-3m (225)", "unstrained_cell_to_which_the_indices_refer": {"a_ang": 3.801, "b_ang": 3.801, "c_ang": 3.801, "alpha": 90.0, "beta": 90.0, "gamma": 90.0}, "bulk_modulus_at_fixed_shape_and_sites_GPa": 281}, "structures_r2SCAN": {"about": "The atoms are those nearest the guest, in Å from it, with z along the fault's normal.", "cell_ang": [[8.063, -4.655, 0.0], [0.0, 9.311, 0.0], [0.0, 0.0, 35.118]], "at_a_height_of_0.0_ang": ["Au 0.000 0.000 0.000", "Rh 1.361 2.363 0.000", "Rh 2.727 -0.003 0.000", "Rh -1.366 -2.360 0.000", "Rh 1.366 -2.360 0.000", "Rh -2.727 -0.003 0.000", "Rh -1.361 2.363 0.000", "Rh -1.366 0.788 -2.242", "Rh -1.366 0.788 2.242", "Rh 0.000 -1.577 -2.242", "Rh 0.000 -1.577 2.242", "Rh 1.366 0.788 -2.242", "Rh 1.366 0.788 2.242", "Rh -2.683 -1.549 -2.205", "Rh -2.683 -1.549 2.205", "Rh 2.683 -1.549 -2.205", "Rh 2.683 -1.549 2.205", "Rh 0.000 3.098 -2.205", "Rh 0.000 3.098 2.205", "Rh 4.031 2.327 0.000", "Rh 0.000 -4.655 0.000", "Rh -4.031 2.327 0.000", "Rh -2.691 3.106 -2.210", "Rh -2.691 3.106 2.210", "Rh 1.344 -3.884 -2.210", "Rh 1.344 -3.884 2.210", "Rh -1.345 -0.777 -4.401", "Rh -1.345 -0.777 4.401", "Rh 0.000 1.553 -4.401", "Rh 0.000 1.553 4.401"], "at_the_reference": ["Au 0.000 0.000 0.000", "Rh 1.364 2.362 0.000", "Rh 2.727 0.000 0.000", "Rh -1.364 -2.362 0.000", "Rh 1.364 -2.362 0.000", "Rh -2.727 0.000 0.000", "Rh -1.364 2.362 0.000", "Rh 1.366 0.788 -2.237", "Rh -1.365 -0.788 2.237", "Rh 1.366 -0.788 2.237", "Rh 0.000 -1.577 -2.237", "Rh 0.000 1.577 2.237", "Rh -1.365 0.788 -2.237", "Rh 2.683 1.549 2.198", "Rh -2.683 -1.549 -2.198", "Rh 0.000 -3.098 2.198", "Rh 2.683 -1.549 -2.198", "Rh -2.683 1.549 2.198", "Rh 0.000 3.098 -2.198", "Rh 4.032 2.328 0.000", "Rh 0.000 4.655 0.000", "Rh 4.032 -2.328 0.000", "Rh 2.693 -3.105 2.203", "Rh 1.343 -3.885 -2.203", "Rh -1.343 3.885 2.203", "Rh -2.693 3.105 -2.203", "Rh 1.345 0.777 4.405", "Rh -1.345 -0.777 -4.405", "Rh 0.000 -1.553 4.405", "Rh 1.345 -0.777 -4.405"]}, "run_times": ["r²SCAN relaxation of the perfect crystal, in the DFT code (1 atoms): 13 s on 8 vCPUs (AMD EPYC).", "r²SCAN relaxation of a fault, with single points of it and of the perfect crystal, in the DFT code (16 atoms): 461 s on 16 vCPUs (AMD EPYC).", "a search of a guest's sites and forms on the learned potential PET-MAD (192 atoms): 57 s on 16 vCPUs (AMD EPYC).", "r²SCAN runs of the wide cell without a guest, in the DFT code, 2 runs (192 atoms): 258 to 958 s each on 16 vCPUs (AMD EPYC, Intel Xeon).", "r²SCAN relaxation and single point of a guest at one site, in the DFT code, 5 runs (192 atoms): 2,302 to 4,781 s each on 32 vCPUs (AMD EPYC, Intel Xeon).", "PBEsol search for the perfect crystal's volume, in the DFT code (1 atoms): 7 s on 8 vCPUs (AMD EPYC).", "PBEsol single points on r²SCAN's structures, in the DFT code, 3 runs (192 atoms): 791 to 1,788 s each on 16 vCPUs (AMD EPYC, Intel Xeon, Intel Xeon 6975P-C).", "RPBE search for the perfect crystal's volume, in the DFT code (1 atoms): 8 s on 8 vCPUs (AMD EPYC).", "RPBE single points on r²SCAN's structures, in the DFT code, 3 runs (192 atoms): 950 to 2,522 s each on 16 vCPUs (Intel Xeon, Intel Xeon 6975P-C)."]}